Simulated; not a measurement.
{"material": "ZnO with Li on 16.7% of the cation sites and B on 16.7% of the cation sites, stress-free", "series": ["ZnO with n Li on cation sites and n B on cation sites, in a cell of 48 formula units, stress-free: the number n changes", "ZnO with 8 Li on cation sites and 8 X on cation sites, in a cell of 48 formula units, stress-free: the element X changes"], "method": "Plane-wave PAW DFT in our DFT code, with static nuclei, in a neutral periodic cell of 48 formula units, Zn32Li8B8O48. Structures were searched with the learned potential PET-MAD, which also proposed the steps, and relaxed on r²SCAN+rVV10's forces at the k-point (¼, ¼, ¼). Values in r²SCAN, PBEsol and LDA are each relaxed again in that functional, on its own lattice, and HSE06's are single points on the r²SCAN+rVV10 structures. Energies, gaps and charges are taken on four k-points that include Γ, after a search for lower electronic states, which also tries spin in the main method, and in the others if the gap is narrow. A gap is between the last filled and the first empty level there, a defect's included. The smooth cutoff is centred at 570 eV, or 510 eV in HSE06. The cell's size and c/a are free, and it keeps its hexagonal or cubic shape. The cations are in one fixed quasi-random arrangement. Coordinations are Hoppe's effective ones, with their weighted bond lengths. The layered structure is the wurtzite's own cell, relaxed with each column's mean buckling held at zero, so it needn't be a minimum. Rock salt and zinc blende have a quasi-random arrangement of their own. Two cells' levels are lined up by the mean electrostatic potential at their O atoms. There is no vibrational, surface or interface energy.", "known_errors": ["The checks against measurements give mean differences, for r²SCAN+rVV10 unless another method is named. Our marks were set beforehand. A value's is in brackets, and changes between compositions or stresses have to be within 50% of their size, with 80% going the right way.", "The lattice constant a, against AlScN and GaScN films: 0.8% off on 13 values (mark 1%); the changes are 31% off; 9 of 9 go the right way. This met our marks.", "The ratio c/a, against AlScN, AlBN, GaScN and ZnMgO films: 0.9% off on 20 values (mark 1.5%); the changes are 33% off; 12 of 12 go the right way. This met our marks.", "The HSE06 gap, against AlScN, AlBN, AlYN and ZnMgO films: 12% off on 13 values (mark 10%); the changes are 39% off; 7 of 8 go the right way. This missed our marks.", "The dopant's share past which rock salt is lower than wurtzite, against where it first appears in films: 33% off on 4 values (mark 25%). This missed our marks. It's 49% against 35 to 40% in AlScN, 37% against 58% in ZnMgO, and 19% against 30% in AlCrN.", "Other dopants weren't checked, nor the effects of vacancies or strain.", "VASP's r²SCAN+rVV10 differs by 1% on 7 energies (of 339 meV per formula unit on average).", "In undoped crystals, on 33 energies (of 350 meV per formula unit on average), the differences from the RPA are 3% for r²SCAN+rVV10, 5% for r²SCAN, 9% for PBEsol, 6% for LDA and 4% for HSE06.", "A doped cell's stress-free phases are searched twice, the second time harder. So a lower form may remain.", "Another quasi-random arrangement of the dopants changed 36 energies between phases by 5% on average, and 27 meV per formula unit at most."], "doubts": ["Some of these results are doubtful; see the notes after them."], "energy_over_the_wurtzite_phase_meV_per_formula_unit": {"layered hexagonal (held flat)": {"r²SCAN+rVV10": 133.9, "LDA": 140.9, "HSE06": 147.0, "methods_agree_on_the_sign": "yes among these, but there is no value in r²SCAN and PBEsol"}, "zinc blende": {"r²SCAN+rVV10": -0.7, "r²SCAN": 0.6, "PBEsol": -5.0, "LDA": -5.8, "HSE06": 3.8, "methods_agree_on_the_sign": "no"}}, "lowest_of_these": {"r²SCAN+rVV10": "zinc blende or wurtzite (within 2 meV)", "r²SCAN": "wurtzite or zinc blende (within 2 meV)", "PBEsol": "zinc blende", "LDA": "zinc blende", "HSE06": "wurtzite"}, "changes": {"from": "ZnO, stress-free", "the layered hexagonal (held flat) phase's energy over the wurtzite phase's, in meV per formula unit": {"r²SCAN+rVV10": 26.3, "LDA": 16.5, "HSE06": 15.8, "methods_agree_on_the_sign": "yes among these, but there is no value in r²SCAN and PBEsol"}, "the zinc blende phase's energy over the wurtzite phase's, in meV per formula unit": {"r²SCAN+rVV10": -18.1, "r²SCAN": -17.4, "PBEsol": -19.0, "LDA": -19.0, "HSE06": -19.1, "methods_agree_on_the_sign": "yes"}, "the wurtzite phase's gap, in eV": {"r²SCAN+rVV10": 0.52, "r²SCAN": 0.5, "PBEsol": 0.54, "LDA": 0.54, "HSE06": 0.45, "methods_agree_on_the_sign": "yes"}, "the wurtzite phase's last filled and first empty levels, in eV": {"HSE06": [0.41, 0.86]}}, "phases": {"wurtzite": {"search": "PET-MAD relaxed 67 starts, of which 67 kept this phase, and r²SCAN+rVV10 refined 3.", "r²SCAN+rVV10": {"a_A": 3.132, "c_A": 5.0, "c_over_a": 1.597, "mean_u": 0.3771, "least_and_most_buckling_of_a_column_A": [0.12, 1.15], "volume_per_cation_site_A3": 21.23, "by_element": {"Zn": {"coordination": 3.8, "bond_A": 1.955, "bader_charge_e": 1.3}, "Li": {"coordination": 3.5, "bond_A": 1.911, "bader_charge_e": 0.89}, "B": {"coordination": 3.1, "bond_A": 1.407, "bader_charge_e": 2.42}, "O": {"coordination": 2.5, "bond_A": 1.658, "bader_charge_e": -1.42}}}, "r²SCAN": {"a_A": 3.144, "c_A": 5.025}, "PBEsol": {"a_A": 3.137, "c_A": 5.03}, "LDA": {"a_A": 3.093, "c_A": 4.942}, "gap_eV": {"r²SCAN+rVV10": 1.73, "r²SCAN": 1.76, "PBEsol": 1.26, "LDA": 1.35, "HSE06": 3.02}}, "layered hexagonal (held flat)": {"r²SCAN+rVV10": {"a_A": 3.277, "c_A": 4.485, "c_over_a": 1.369, "mean_u": 0.5, "least_and_most_buckling_of_a_column_A": [0.0, 0.0], "volume_per_cation_site_A3": 20.85, "by_element": {"Zn": {"coordination": 3.8, "bond_A": 1.978, "bader_charge_e": 1.3}, "Li": {"coordination": 3.6, "bond_A": 1.956, "bader_charge_e": 0.9}, "B": {"coordination": 3.1, "bond_A": 1.407, "bader_charge_e": 2.42}, "O": {"coordination": 2.6, "bond_A": 1.693, "bader_charge_e": -1.42}}}, "LDA": {"a_A": 3.245, "c_A": 4.423}, "gap_eV": {"r²SCAN+rVV10": 1.6, "LDA": 1.28, "HSE06": 2.83}, "last_filled_and_first_empty_levels'_shifts_from_the_wurtzite_phase_eV": {"HSE06": [0.09, -0.09]}}, "rock salt": {"search": "PET-MAD relaxed 27 starts, of which 0 kept this phase, and r²SCAN+rVV10 refined 2.", "not_found": "In r²SCAN+rVV10 it distorted past our own limit of 0.40 Å rms. It ended 0.41 Å rms from that lattice's sites. That end lies at +131.6 meV per formula unit from the wurtzite phase."}, "zinc blende": {"search": "PET-MAD relaxed 67 starts, of which 67 kept this phase, and r²SCAN+rVV10 refined 6.", "r²SCAN+rVV10": {"a_A": 4.389, "volume_per_cation_site_A3": 21.14, "by_element": {"Zn": {"coordination": 3.9, "bond_A": 1.956, "bader_charge_e": 1.29}, "B": {"coordination": 3.2, "bond_A": 1.417, "bader_charge_e": 2.42}, "Li": {"coordination": 3.3, "bond_A": 1.897, "bader_charge_e": 0.89}, "O": {"coordination": 2.5, "bond_A": 1.673, "bader_charge_e": -1.41}}}, "r²SCAN": {"a_A": 4.407}, "PBEsol": {"a_A": 4.402}, "LDA": {"a_A": 4.341}, "gap_eV": {"r²SCAN+rVV10": 1.85, "r²SCAN": 1.89, "PBEsol": 1.39, "LDA": 1.5, "HSE06": 3.12}, "last_filled_and_first_empty_levels'_shifts_from_the_wurtzite_phase_eV": {"HSE06": [-0.17, -0.07]}}}, "r²SCAN+rVV10_structure_of_the_wurtzite_phase": {"cell_A": [[9.395, 0.0, 0.0], [0.0, 10.848, 0.0], [0.0, 0.0, 10.0]], "fractional_positions": {"Zn": "0.9982 0.9820 0.0041; 0.1785 0.2578 0.9982; 0.0186 0.1665 0.2494; 0.9950 0.9966 0.5010; 0.1827 0.2368 0.5181; 0.0046 0.1590 0.7601; 0.1743 0.4235 0.7376; 0.0044 0.6574 0.2206; 0.1708 0.9038 0.2450; 0.0258 0.5096 0.4853; 0.9963 0.6722 0.7516; 0.1776 0.9123 0.7413; 0.3349 0.1690 0.2365; 0.4902 0.4310 0.2516; 0.4891 0.2339 0.5162; 0.3207 0.5170 0.0010; 0.4870 0.7569 0.9971; 0.4876 0.9184 0.2379; 0.4669 0.7559 0.4899; 0.4882 0.9221 0.7500; 0.8368 0.2571 0.0115; 0.6617 0.1764 0.2403; 0.6553 0.0040 0.5000; 0.8333 0.2428 0.5127; 0.6467 0.1762 0.7711; 0.8330 0.4198 0.7435; 0.6698 0.5002 0.0084; 0.8150 0.9098 0.2355; 0.6562 0.4927 0.4986; 0.8223 0.7532 0.4969; 0.6484 0.6688 0.7482; 0.8201 0.9164 0.7692", "Li": "0.1810 0.4251 0.2602; 0.3610 0.0271 0.9948; 0.3332 0.9975 0.5020; 0.3435 0.1740 0.7635; 0.4993 0.4215 0.7523; 0.3206 0.6697 0.7200; 0.6587 0.9935 0.0001; 0.8127 0.7369 0.9979", "B": "0.9945 0.5012 0.9517; 0.1885 0.7628 0.9980; 0.1188 0.7680 0.5007; 0.4967 0.2749 0.0079; 0.3703 0.6523 0.2576; 0.3355 0.4622 0.5153; 0.8837 0.3989 0.2832; 0.7120 0.6355 0.2663", "O": "0.9954 0.9954 0.2008; 0.1703 0.2684 0.1903; 0.0066 0.1678 0.4458; 0.2087 0.4231 0.4551; 0.9960 0.9914 0.6953; 0.1693 0.2524 0.7098; 0.0031 0.1624 0.9593; 0.1281 0.4404 0.9432; 0.9837 0.4802 0.2370; 0.1498 0.7500 0.1331; 0.0255 0.6871 0.4318; 0.1550 0.8790 0.4421; 0.0013 0.5045 0.6769; 0.1490 0.7480 0.6350; 0.9824 0.6254 0.9432; 0.1472 0.8677 0.9311; 0.3186 0.0018 0.1745; 0.5011 0.2731 0.1651; 0.3343 0.1587 0.4278; 0.4644 0.4298 0.4489; 0.3260 0.0132 0.6894; 0.4943 0.2641 0.6966; 0.3743 0.2065 0.9618; 0.4901 0.4097 0.9667; 0.3324 0.5387 0.1946; 0.4542 0.7367 0.1915; 0.3358 0.6618 0.3890; 0.4954 0.9181 0.4305; 0.3369 0.5020 0.6462; 0.4867 0.7516 0.6768; 0.2850 0.6836 0.9337; 0.4949 0.9198 0.9410; 0.6577 0.0092 0.1852; 0.8426 0.2923 0.2141; 0.6643 0.1779 0.4336; 0.8445 0.4131 0.4201; 0.6649 0.0113 0.6948; 0.8326 0.2475 0.7059; 0.6381 0.2193 0.9663; 0.8679 0.4305 0.9499; 0.6666 0.5275 0.2073; 0.8035 0.7179 0.2028; 0.6820 0.6514 0.4024; 0.8261 0.9175 0.4327; 0.6665 0.4998 0.6855; 0.8261 0.7491 0.6870; 0.6440 0.6590 0.9391; 0.8250 0.9047 0.9588"}}, "notes_on_the_results": {"doubts": ["In r²SCAN, the layered phase distorted past our own limit of 0.40 Å rms. It ended 0.42 Å rms from that lattice's sites.", "In PBEsol, the layered phase distorted past our own limit of 0.40 Å rms. It ended 0.42 Å rms from that lattice's sites."]}, "run_times": ["one phase's search with PET-MAD, and its r²SCAN+rVV10 relaxations in our DFT code, 6 runs (96 atoms): 314 to 480 s each on 8 vCPUs (AMD EPYC, Intel Xeon).", "one route's r²SCAN+rVV10 relaxations and elastic bands in our DFT code, with starts and steps from PET-MAD (96 atoms): 2,120 s on 8 vCPUs (Intel Xeon).", "r²SCAN+rVV10 single points in our DFT code, with a search for lower electronic states and Bader charges (96 atoms): 676 s on 8 vCPUs (Intel Xeon).", "the phases, bands and saddle relaxed again in r²SCAN, in our DFT code, with steps from PET-MAD (96 atoms): 740 s on 8 vCPUs (Intel Xeon).", "r²SCAN single points in our DFT code, with a search for lower electronic states (96 atoms): 364 s on 8 vCPUs (Intel Xeon).", "the phases, bands and saddle relaxed again in PBEsol, in our DFT code, with steps from PET-MAD (96 atoms): 728 s on 8 vCPUs (Intel Xeon).", "PBEsol single points in our DFT code, with a search for lower electronic states (96 atoms): 127 s on 8 vCPUs (Intel Xeon).", "the phases, bands and saddle relaxed again in LDA, in our DFT code, with steps from PET-MAD (96 atoms): 1,045 s on 8 vCPUs (Intel Xeon).", "LDA single points in our DFT code, with a search for lower electronic states (96 atoms): 81 s on 8 vCPUs (Intel Xeon).", "HSE06 single points in our DFT code, with a search for lower electronic states (96 atoms): 31 s on one H100."]}